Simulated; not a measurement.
{"formula": "K2CN2", "space_group": "C2/m", "property": "orbital make-up of the electronic states", "method": {"name": "r²SCAN, with Löwdin's projections of the states", "program": "our DFT code", "known_error": "In our tests on 61 crystals, our DFT code and VASP agreed within 0.05 eV on a centre and 1 point on a share nine times in ten, but another choice of orbitals often changes a share by 10 to 60% of itself, and typically moves a centre by 0.1 eV, or by 0.3 for an early metal's d and 0.7 for a metal's p."}, "notes": ["Our DFT code projects the states on free atoms' orbitals, made orthogonal by Löwdin's method, and our own script averages over energy, so counts and shares are approximate.", "A shell's centre is the mean energy of the middle 80% of its filled states, over all its element's atoms, and its marks are the means around their 10% and 90% points. Its count includes its share of the bonds, so a formally empty shell has one too.", "What a shell has below the lowest energy that is counted, as in the 2s bands of N, O and F, is left out, so its count can be short.", "Energies are from the valence-band top, and states are counted down to −12 eV, or −17 for K 3p. A shell may have gaps between its marks, so its centre is a mean and needn't be a level. Weight in a distant band can pull a mark far out, and the centre too.", "The shares of the highest filled and the lowest empty state are means over any states that are degenerate with them. Those within 0.3 eV can differ, since a flatter band nearby can outweigh that state.", "The remaining notes are on the crystal's structure and ground state.", "The gap in r²SCAN is typically 20 to 30% too narrow, by our tests."], "caution": "Some of these results are doubtful; see the notes after them.", "values": {"filled_shells": {"K 3p": {"electrons_per_atom": 6.0, "centre_eV": -13.15, "lower_mark_eV": -13.4, "upper_mark_eV": -13.0}, "C 2p": {"electrons_per_atom": 2.0, "centre_eV": -4.3, "lower_mark_eV": -4.6, "upper_mark_eV": -4.0}, "N 2p": {"electrons_per_atom": 4.1, "centre_eV": -2.39, "lower_mark_eV": -4.9, "upper_mark_eV": -0.2}}, "shares_within_0.3_eV_of_the_valence_band_top_percent": {"N 2p": 96, "the rest": 4}, "shares_within_0.3_eV_of_the_conduction_band_bottom_percent": {"C 2p": 1, "N 2p": 1, "the rest": 98}, "shares_of_the_highest_filled_state_percent": {"N 2p": 97, "the rest": 3}, "shares_of_the_lowest_empty_state_percent": {"the rest": 100}}, "structure": {"cell": {"a": 5.784, "b": 5.686, "c": 5.74, "beta": 108.41}, "sites": [["K", "4i", 0.3239, 0, 0.7127], ["C", "2a", 0, 0, 0], ["N", "4i", 0.1606, 0, 0.2021]], "relaxed_in": "r²SCAN", "starting_structure": "a calculated one from the Materials Project"}, "ground_state": {"method": "r²SCAN", "program": "our DFT code", "energy_above_hull_meV_per_atom": 0, "magnetic_order": "none"}, "notes_on_the_results": {"notes": ["The highest energy at which K 3p holds most of the states is −12.89 eV, and the next band begins 7.70 eV above that.", "The rest of the states lies in shells that aren't named, such as most elements' outer s, or in no orbital, as between the atoms. At the conduction-band bottom it is so large that the named shells are a poor description. Most metals' empty p shells aren't projected on, so their neighbours' counts and shares take in part of that weight.", "The remaining notes are on the crystal's structure and ground state.", "Learned potentials relaxed some other structures of this formula and put them higher, and DFT didn't calculate them, so one may still be lower."]}, "run_times": {"this_property": ["Our DFT code, r²SCAN single point with density of states (5 atoms, 245 k-points, 1,960-point k-mesh for the density of states): 7 s on 16 vCPUs (AMD EPYC)."]}}